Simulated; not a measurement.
{"formula": "Hf3Rh2PdGaAl2", "space_group": "Amm2", "property": "orbital make-up of the electronic states", "method": {"name": "r²SCAN, with Löwdin's projections of the states", "program": "our DFT code", "known_error": "In our tests on 61 crystals, our DFT code and VASP agreed within 0.05 eV on a centre and 1 point on a share nine times in ten, but another choice of orbitals often changes a share by 10 to 60% of itself, and typically moves a centre by 0.1 eV, or by 0.3 for an early metal's d and 0.7 for a metal's p."}, "notes": ["Our DFT code projects the states on free atoms' orbitals, made orthogonal by Löwdin's method, and our own script averages over energy, so counts and shares are approximate.", "A shell's centre is the mean energy of the middle 80% of its filled states, over all its element's atoms, and its marks are the means around their 10% and 90% points. Its count includes its share of the bonds, so a formally empty shell has one too.", "Energies are from the Fermi level, and states are counted down to −12 eV, or −17 for Hf 5d, Ga 4s, Ga 4p and Al 3p. A shell may have gaps between its marks, so its centre is a mean and needn't be a level. Weight in a distant band can pull a mark far out, and the centre too.", "Densities of states are of both spins, and are converged to about 5%, except beside narrow peaks and in dips. Those at the Fermi level are averaged over about 0.1 eV, so beside a steep edge they take in its tail.", "The rest of the states lies in shells that aren't named, such as most elements' outer s, or in no orbital, as between the atoms. Most metals' empty p shells aren't projected on, so their neighbours' counts and shares take in part of that weight.", "These states are calculated without spin–orbit coupling, which would split Hf 5d."], "values": {"filled_shells": {"Hf 5d": {"electrons_per_atom": 2.9, "centre_eV": -2.63, "lower_mark_eV": -5.6, "upper_mark_eV": -0.5}, "Rh 4d": {"electrons_per_atom": 8.3, "centre_eV": -3.13, "lower_mark_eV": -4.4, "upper_mark_eV": -1.6}, "Pd 4d": {"electrons_per_atom": 9.2, "centre_eV": -4.12, "lower_mark_eV": -5.6, "upper_mark_eV": -2.5}, "Ga 4s": {"electrons_per_atom": 1.1, "centre_eV": -7.0, "lower_mark_eV": -9.0, "upper_mark_eV": -2.3}, "Ga 4p": {"electrons_per_atom": 2.4, "centre_eV": -2.99, "lower_mark_eV": -6.3, "upper_mark_eV": -0.5}, "Al 3p": {"electrons_per_atom": 2.3, "centre_eV": -3.01, "lower_mark_eV": -6.3, "upper_mark_eV": -0.4}}, "states_at_the_fermi_level_per_eV_per_atom": 0.45, "mean_states_per_eV_per_atom_in_ranges_from_the_fermi_level": {"−1.5 to 0 eV": 0.59, "−0.3 to 0 eV": 0.52, "0 to 0.3 eV": 0.3, "0 to 1.5 eV": 0.44}, "shares_at_the_fermi_level_percent": {"Hf 5d": 40, "Rh 4d": 21, "Al 3p": 18, "Ga 4p": 9, "Pd 4d": 3, "Ga 4s": 1, "the rest": 9}, "states_at_the_fermi_level_per_eV_per_atom_of_its_element": {"Hf 5d": 0.54, "Rh 4d": 0.42, "Pd 4d": 0.14, "Ga 4s": 0.022, "Ga 4p": 0.35, "Al 3p": 0.36}}, "structure": {"cell": {"a": 3.304, "b": 12.536, "c": 7.319}, "sites": [["Hf", "2a", 0, 0, 0], ["Hf", "4d", 0, 0.1993, 0.3956], ["Rh", "4e", 0.5, 0.1687, 0.0929], ["Pd", "2a", 0, 0, 0.5952], ["Ga", "2b", 0.5, 0, 0.324], ["Al", "4e", 0.5, 0.1321, 0.7313]], "relaxed_in": "r²SCAN", "starting_structure": "a calculated one from the Open Quantum Materials Database"}, "ground_state": {"method": "r²SCAN", "program": "our DFT code", "energy_above_hull_meV_per_atom": 7, "magnetic_order": "none"}, "notes_on_the_results": {"notes": ["Within 1.5 eV of the Fermi level the density of states, per eV and atom and averaged over about 0.1 eV, is highest (0.79) at +1.25 eV. Within 1.5 eV of the Fermi level it is lowest (0.21) at +0.35 eV."]}, "run_times": {"this_property": ["Our DFT code, r²SCAN single point with density of states (9 atoms, 396 k-points, 2,420-point k-mesh for the density of states): 57 s on 16 vCPUs (AMD EPYC)."]}}